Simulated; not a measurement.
{"formula": "Hf2ZrMo", "space_group": "P4/mmm", "property": "relaxed structure and formation energy", "method": {"name": "r²SCAN", "program": "dft", "known_error": "On alloys and other crystals with few anions or none in our tests, it missed measured formation enthalpies by 0.05 eV per atom and volumes by 1.5% on average. Its competing phases and elements may have used any of our builds. Put on one zero, their energies agreed within 0.13 meV per atom in nine of ten, but about one magnetic run in fifty ended in another state."}, "notes": ["A learned potential took the relaxation's first steps, and DFT finished it. No distortion of lower symmetry was looked for, except any that an order of spins or orbitals brings, so the crystal may be unstable against one.", "The values with spin–orbit coupling rest on a further run, with no atom moved. All the others leave it out.", "The hull is built from a list of measured and predicted phases of these elements, in the same method. Most of those were relaxed by a learned potential and then loosely by DFT, which in a few left the potential's cell as it was.", "In our tests the cohesive energies of 22 transition metals missed by 0.4 eV per atom on average, and a compound carries its elements' errors in proportion.", "The states at the Fermi level are averaged over about 0.1 eV.", "The formation energy is relative to hcp Hf, ω-Zr (lower in r²SCAN than its usual form) and bcc Mo.", "Our list of phases has no other structure of this formula, so none was compared."], "values": {"formation_energy_eV_per_atom": 0.026, "energy_above_hull_meV_per_atom": 99, "cohesive_energy_eV_per_atom": 5.99, "band_gap_eV": 0.0, "states_at_fermi_level_per_eV_per_atom": 1.49, "unenhanced_sommerfeld_coefficient_mJ_per_K2_per_mol_of_atoms": 3.51, "density_g_per_cm3": 10.98, "volume_Å3_per_atom": 20.57, "magnetic_order": "none", "formation_energy_with_spin_orbit_eV_per_atom": 0.021, "band_gap_with_spin_orbit_eV": 0.0, "states_at_fermi_level_with_spin_orbit_per_eV_per_atom": 1.5, "dimensions_of_bonding": 3, "is_polar": false, "nearest_neighbours_Å": {"Hf–Mo": 2.84, "Hf–Zr": 3.17}, "neighbours": {"Hf": "4 Mo at 2.84 Å, 5 Hf (1 at 3.11 and 4 at 3.36 Å) and 4 Zr at 3.17 Å", "Zr": "8 Hf at 3.17 Å and 4 Zr at 3.36 Å", "Mo": "8 Hf at 2.84 Å and 4 Mo at 3.36 Å"}, "shortest_distances_of_other_pairs_Å": {"Zr–Mo": 3.65}, "lowest_mixture_of_other_formulas": [{"formula": "HfMo2", "space_group": "Fd-3m", "share_of_atoms": 0.375, "formation_energy_eV_per_atom": -0.166, "structure_is_from": "the Materials Project"}, {"formula": "HfZr2", "space_group": "P6/mmm", "share_of_atoms": 0.375, "formation_energy_eV_per_atom": -0.03, "structure_is_from": "OQMD"}, {"formula": "Hf", "share_of_atoms": 0.25}], "energy_above_that_mixture_meV_per_atom": 99}, "structure": {"cell": {"a": 3.357, "c": 7.301}, "sites": [["Hf", "2g", 0, 0, 0.2871], ["Zr", "1c", 0.5, 0.5, 0], ["Mo", "1d", 0.5, 0.5, 0.5]], "relaxed_in": "r²SCAN", "before_relaxation": {"source": "a calculated one from the Alexandria database", "space_group": "P4/mmm", "cell": {"a": 3.36, "c": 7.292}, "sites": [["Hf", "2g", 0, 0, 0.285], ["Zr", "1c", 0.5, 0.5, 0], ["Mo", "1d", 0.5, 0.5, 0.5]]}}, "notes_on_the_results": {"notes": ["Weak moments appear on a coarse mesh of k-points, but not on the finest."]}, "run_times": {"relaxation_and_ground_state": ["The learned potential PET-MAD, first guess at the structure, which DFT may not use (4 atoms): 15 s on 4 vCPUs (AMD EPYC).", "r²SCAN single point, 17 runs: from 5 s (4 atoms, 384 k-points, light settings) to 64 s (8 atoms, 192 k-points, spin-polarised, light settings) on 4 vCPUs, summing to 5.4 min.", "r²SCAN relaxation, 2 runs (4 atoms, 432 k-points, spin-polarised, 6 steps): 20 to 22 s each on 4 vCPUs (AMD EPYC).", "r²SCAN relaxation, 3 runs (4 atoms, 2,560 k-points, 5 steps): from 10 s to 31 s (spin-polarised) on 16 vCPUs (AMD EPYC), summing to 64 s.", "r²SCAN single point with band energies (4 atoms, 576 k-points, bands at 228 k-points): 13 s on 4 vCPUs (AMD EPYC).", "r²SCAN single point with density of states (4 atoms, 1,728 k-points): 16 s on 4 vCPUs (AMD EPYC).", "r²SCAN+SOC single point with density of states (4 atoms, 1,728 k-points): 17 s on 16 vCPUs (AMD EPYC).", "Together these used 49 vCPU-minutes."]}}